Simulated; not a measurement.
{"formula": "Ba2FeInO5", "space_group": "Imma", "property": "orbital make-up of the electronic states", "method": {"name": "r²SCAN+U (U = 2.5 eV on Fe), with Löwdin's projections of the states", "program": "our DFT code", "known_error": "In our tests on eleven compounds of Cr to Ni, VASP's U, which acts on other orbitals than our DFT code's, gave the d states 1 to 9 points more of the valence edge, in one made the lowest empty state another band's, and moved the d states' centre up by up to 0.4 eV and the anion's p down by up to 0.6 in the five where those were compared, while another choice of orbitals often changes a share by 10 to 60% of itself."}, "notes": ["Our DFT code projects the states on free atoms' orbitals, made orthogonal by Löwdin's method, and our own script averages over energy, so counts and shares are approximate.", "A shell's centre is the mean energy of the middle 80% of its filled states, over all its element's atoms, and its marks are the means around their 10% and 90% points. Its count includes its share of the bonds, so a formally empty shell has one too.", "What a shell has below the lowest energy that is counted, as in the 2s bands of N, O and F, is left out, so its count can be short.", "Energies are from the valence-band top, and states are counted down to −12 eV, or −17 for Ba 5p and In 5s. A shell may have gaps between its marks, so its centre is a mean and needn't be a level. Weight in a distant band can pull a mark far out, and the centre too.", "The U lowers the filled states of the shell that it acts on and raises the empty ones, so these figures depend on its size.", "The shares of the highest filled and the lowest empty state are means over any states that are degenerate with them. Those within 0.3 eV can differ, since a flatter band nearby can outweigh that state.", "The empty d shell of Ba is projected on for the shares, and not for the counts.", "The d shell of Ba is wide enough to take in part of the neighbours' states, so its weight in the filled states can be too high.", "These states are calculated without spin–orbit coupling, which would split Ba 5p and In 5p.", "The remaining notes are on the crystal's structure and ground state.", "In our tests on oxides, the gap in r²SCAN with a U missed measured ones by 0.5 eV on average, and was about as often too wide as too narrow.", "r²SCAN+U can choose the wrong magnetic order, or give one to a crystal that really has none."], "caution": "Some of these results are doubtful; see the notes after them.", "values": {"filled_shells": {"Ba 5p": {"electrons_per_atom": 5.9, "centre_eV": -11.07, "lower_mark_eV": -11.5, "upper_mark_eV": -10.3}, "Fe 3d": {"electrons_per_atom": 5.8, "centre_eV": -5.16, "lower_mark_eV": -6.5, "upper_mark_eV": -1.4}, "In 5s": {"electrons_per_atom": 0.6, "centre_eV": -5.18, "lower_mark_eV": -6.5, "upper_mark_eV": -3.2}, "In 5p": {"electrons_per_atom": 0.7, "centre_eV": -3.22, "lower_mark_eV": -7.1, "upper_mark_eV": -1.5}, "O 2p": {"electrons_per_atom": 5.2, "centre_eV": -2.07, "lower_mark_eV": -4.8, "upper_mark_eV": -0.8}}, "shares_within_0.3_eV_of_the_valence_band_top_percent": {"O 2p": 92, "In 5p": 1, "Fe 3d": 1, "the rest": 7}, "shares_within_0.3_eV_of_the_conduction_band_bottom_percent": {"Fe 3d": 23, "In 5s": 18, "Ba 5d": 9, "O 2p": 7, "the rest": 42}, "shares_of_the_highest_filled_state_percent": {"O 2p": 93, "the rest": 7}, "shares_of_the_lowest_empty_state_percent": {"In 5s": 21, "Ba 5d": 11, "Fe 3d": 9, "O 2p": 4, "the rest": 56}}, "structure": {"cell": {"a": 5.956, "b": 15.681, "c": 6.125}, "sites": [["Ba", "8h", 0, 0.1183, 0.5043], ["Fe", "4e", 0, 0.25, 0.0613], ["In", "4a", 0, 0, 0], ["O", "4c", 0.25, 0.25, 0.25], ["O", "8g", 0.25, 0.0124, 0.25], ["O", "8h", 0, 0.1436, 0.9293]], "relaxed_in": "r²SCAN+U (U = 2.5 eV on Fe)", "starting_structure": "a guess, made by putting other elements into another crystal's structure, and relaxing or resizing it with learned potentials"}, "ground_state": {"method": "r²SCAN+U", "program": "our DFT code", "energy_above_hull_meV_per_atom": 0, "magnetic_order": "antiferromagnetic"}, "notes_on_the_results": {"notes": ["The highest energy at which Ba 5p holds most of the states is −10.76 eV, and the next band begins 4.05 eV above that.", "The rest of the states lies in shells that aren't named, such as most elements' outer s, or in no orbital, as between the atoms. At the conduction-band bottom it is so large that the named shells are a poor description. Most metals' empty p shells aren't projected on, so their neighbours' counts and shares take in part of that weight.", "The remaining notes are on the crystal's structure and ground state.", "The crystal's relaxation began in space group Ima2 with 18 atoms in the primitive cell, and ended within 0.03 Å of the higher symmetry of space group Imma."]}, "run_times": {"this_property": ["Our DFT code, r²SCAN+U single point with density of states, 2 runs (36 atoms, 60 k-points, 360-point k-mesh for the density of states, spin-polarised): 4.7 to 5.3 min each on 16 vCPUs (AMD EPYC).", "Of these, the runs added for the analysis of the shells (methods run: r²SCAN+U) used 75 vCPU-minutes.", "Of these, the runs added for the analysis of the band edges (methods run: r²SCAN+U) used 85 vCPU-minutes.", "A calculation may also rest on runs that weren't added for it."]}}